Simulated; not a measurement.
{"subject": "Diffusion of Ca along the coincidence interface of Rh(111) with Ti-terminated TiN(111)", "series": ["Solutes and the host's own atoms diffusing along the coincidence interface of Rh(111) with Ti-terminated TiN(111), in which the moving element changes", "Diffusion of Ca along interfaces of Rh (fcc), in which the liner or cap changes"], "method": "Plane-wave PAW r²SCAN, at a cutoff of 510 eV, with no spin–orbit coupling, zero-point energy, tunnelling or entropy. The periodic cell has 187 sites and one defect, 10.7 Å from its images. Its size is fixed, as are the atoms at its second interface, 13.2 Å away through the Rh and 9.4 Å on the other side. The perfect crystal's cell has 108 sites, and meshes that are about as dense. A learned potential proposed the defect's forms and the hops between them, some of several atoms at once, from 4.5 Å into the Rh, where heights are negative, to 1.0 Å beyond the interface. The guest wasn't tried on the sites of the TiN or inside that, where it may lie lower. An optimiser of ours then relaxed on r²SCAN's forces the forms that might be lowest, and the forms and saddles of the lowest routes, aiming at 0.03 eV/Å, on 4 k-points and with a Gaussian smearing of 0.25 eV. Those runs had no spin. It passed by those of the host's hops that the potential, corrected by the case's DFT results, put about 0.3 eV or more under their route's top. Hops in which atoms pass from site to site in a ring round the cell were left out. Each relaxed hop was traced from end to end, in steps that move no atom by more than about 1 Å, so a short one may have no points but its ends and its top. No frequencies were calculated. Each energy is a single point on 25 k-points, with a search for lower electronic states, extrapolated from a smearing of 0.15 eV. There the program solves a few k-points and interpolates to the rest, and the search's trials take a coarser mesh. The other methods are such single points on r²SCAN's deciding structures, on 25 k-points, scaled to their own volume of Rh: PBEsol (480 eV, lengths × 0.9943) and RPBE (480 eV, lengths × 1.0142). Lengths, charges and moments are r²SCAN's. A route is a chain of hops that carries Ca on without end, at least partly along the named direction, and its migration barrier is its highest point over that defect's lowest form. A guest and its vacancy or extra atom travel together, within about half the cell's width, so routes on which they part are left out. Each activation energy counts from the lowest state in its own cell, so where the interface binds the mover it can have a higher one than the crystal and still carry more. An activation energy adds the cost of forming that defect from the lowest state of Ca in the same cell, with the host's atoms taken from or given to the perfect crystal.", "known_errors": "In random cases without a gap, a second search, twice as hard and on another potential, changed the easiest direction's value by 0.03 eV on average (2% of the mean value), and by over 0.1 eV in 4 of 32, and the other direction's by 0.02 eV on average (1% of the mean value), and by over 0.1 eV in 3 of 32. In tests, mostly of metals' grain boundaries, a new search in a cell of about twice the area changed the easiest direction's value by 0.15 eV on average (8% of the mean value), and by over 0.1 eV in 7 of 12, and the other direction's by 0.13 eV on average (6% of the mean value), and by over 0.1 eV in 3 of 11. One ordered boundary or interface at 0 K isn't a real one, which is more disordered and has many routes.", "lab_check": "This sort missed its lab check, of activation energies along wires' interfaces. Differences between liners or caps were off by 0.39 eV, or 128% of their measured size. Real liners and caps are often amorphous, and ours are crystals.", "clean_interface": {"method": "r²SCAN", "surface_cells_of_wire_and_partner": [16, 13], "angle_between_their_shortest_lattice_vectors_deg": 13.9, "wire_strain_percent": 0, "partner_principal_strains_percent": [-0.4, -0.4], "wire_thickness_A": 13.2, "partner_thickness_A": 9.4, "wire_atoms_in_a_full_layer": 16, "wire_atoms_added_at_the_interface": 0, "wires_outer_layers": [{"atoms": 16, "spacing_from_the_partners_first_layer_A": 2.15}], "pairs_across_the_interface": {"Rh-N": {"shortest_A": 3.32}, "Rh-Ti": {"shortest_A": 2.34, "within_3.62_A": {"pairs_per_nm2": 54.0, "mean_A": 2.91}}}, "work_of_separation_J_m2": 5.56, "work_of_parting_one_layer_within_the_wire_J_m2": 3.4, "found_by": "learned potentials' searches over translations and the number of the wire's atoms, with the lowest forms relaxed in r²SCAN. The orientation and termination were chosen, and the interface was kept sharp."}, "in_the_perfect_crystal": [{"defect": "Ca on a site", "searched": {"PET-MAD": {"starts": 5, "forms": 1}, "r²SCAN": {"forms": 1}}, "forms": [{"form": "A", "Ca": {"neighbours_A": {"Rh": [2.75, 2.75, 2.75, 2.75, 2.75, 2.75, 2.75, 2.75, 2.75, 2.75, 2.75, 2.75]}, "next_atom_beyond_those_A": 3.78, "Voronoi_volume_A3": 14.8, "from_the_nearest_Rh_site_A": 0.0, "Bader_charge_e": 1.2}, "over_the_lowest_form_eV": {"r²SCAN": 0.0}}], "lowest_form_over_the_lowest_state_of_Ca_here_eV": {"r²SCAN": 0.0, "PBEsol": 0.0, "RPBE": 0.0}}, {"defect": "Ca in place of Rh, with one Rh vacancy", "searched": {"PET-MAD": {"starts": 20, "forms": 5, "paths": 8}, "r²SCAN": {"forms": 2, "paths": 2}}, "forms": [{"form": "A", "Ca": {"neighbours_A": {"Rh": [2.66, 2.66, 2.66, 2.66, 2.77, 2.77, 2.9, 2.9, 2.9, 2.9, 3.04]}, "next_atom_beyond_those_A": 3.49, "Voronoi_volume_A3": 16.9, "from_the_nearest_Rh_site_A": 0.37, "Bader_charge_e": 1.24}, "emptiest_Rh_site_before_it_was_emptied": {"neighbours_A": {"Rh": [2.69, 2.69, 2.69, 2.69, 2.69, 2.69, 2.69, 2.69, 2.69, 2.69, 2.69, 2.69]}, "next_atom_beyond_those_A": 3.8, "Voronoi_volume_A3": 13.7}, "nearest_atom_to_that_site_now_A": 2.32, "Ca_to_that_A": 2.32, "over_the_lowest_form_eV": {"r²SCAN": 0.0}}, {"form": "B", "Ca": {"neighbours_A": {"Rh": [2.75, 2.75, 2.75, 2.75, 2.75, 2.76, 2.76, 2.76, 2.76, 2.77, 2.77, 2.77]}, "next_atom_beyond_those_A": 3.77, "Voronoi_volume_A3": 14.8, "from_the_nearest_Rh_site_A": 0.02, "Bader_charge_e": 1.2}, "emptiest_Rh_site_before_it_was_emptied": {"neighbours_A": {"Rh": [2.69, 2.69, 2.69, 2.69, 2.69, 2.69, 2.69, 2.69, 2.69, 2.69, 2.69, 2.69]}, "next_atom_beyond_those_A": 3.8, "Voronoi_volume_A3": 13.7}, "nearest_atom_to_that_site_now_A": 2.59, "Ca_to_that_A": 4.64, "over_the_lowest_form_eV": {"r²SCAN": 0.44}}], "lowest_form_over_the_lowest_state_of_Ca_here_eV": {"r²SCAN": 1.36, "PBEsol": 1.56, "RPBE": 1.24}, "main_hops": [{"hop": 1, "between_forms": ["A", "A"], "atoms_that_move_A": [["Ca", 1.96]], "Ca_at_the_top": {"neighbours_A": {"Rh": [2.53, 2.54, 2.54, 2.54]}, "next_atom_beyond_those_A": 3.0, "Voronoi_volume_A3": 18.2, "Bader_charge_e": 1.24}, "top_over_its_two_ends_eV": {"r²SCAN": [0.33, 0.33]}, "top_over_the_lowest_form_eV": {"r²SCAN": 0.33}}, {"hop": 2, "between_forms": ["A", "B"], "atoms_that_move_A": [["Rh", 2.55]], "Rh_at_the_top": {"neighbours_A": {"Rh": [2.45, 2.46, 2.48, 2.48]}, "next_atom_beyond_those_A": 2.88, "Voronoi_volume_A3": 17.2, "Bader_charge_e": 0.0}, "top_over_its_two_ends_eV": {"r²SCAN": [1.8, 1.36]}, "top_over_the_lowest_form_eV": {"r²SCAN": 1.8}}], "lowest_route_in_any_direction": {"hops_in_a_repeat": 7, "repeat_A": 2.69, "highest_hop": 2, "migration_barrier_eV": {"r²SCAN": 1.8, "PBEsol": 1.95, "RPBE": 1.67}}}, {"defect": "Ca as an interstitial, or on a site beside an interstitial Rh atom", "not_calculated": "The learned potential put this defect's forms, and any routes that it found, over 1 eV above another's."}], "at_the_interface": [{"defect": "Ca on a site", "searched": {"PET-MAD": {"starts": 28, "forms": 12}, "r²SCAN": {"forms": 5}}, "forms": [{"form": "A", "Ca": {"height_A": -3.19, "neighbours_A": {"Rh": [2.74, 2.75, 2.75, 2.76, 2.77, 2.77, 2.79, 2.79, 2.82, 2.82, 2.84, 2.85]}, "next_atom_beyond_those_A": 3.62, "Voronoi_volume_A3": 15.3, "from_the_nearest_Rh_site_A": 0.13, "Bader_charge_e": 1.22}, "over_the_lowest_form_eV": {"r²SCAN": 0.0}}, {"form": "B", "Ca": {"height_A": -3.2, "neighbours_A": {"Rh": [2.73, 2.74, 2.75, 2.76, 2.76, 2.77, 2.78, 2.79, 2.81, 2.81, 2.83, 2.85]}, "next_atom_beyond_those_A": 3.68, "Voronoi_volume_A3": 15.2, "from_the_nearest_Rh_site_A": 0.13, "Bader_charge_e": 1.21}, "over_the_lowest_form_eV": {"r²SCAN": 0.01}}, {"form": "C", "Ca": {"height_A": -3.2, "neighbours_A": {"Rh": [2.74, 2.76, 2.76, 2.77, 2.77, 2.79, 2.79, 2.8, 2.83, 2.83, 2.83, 2.84]}, "next_atom_beyond_those_A": 3.69, "Voronoi_volume_A3": 15.4, "from_the_nearest_Rh_site_A": 0.11, "Bader_charge_e": 1.22}, "over_the_lowest_form_eV": {"r²SCAN": 0.02}}], "lowest_form_over_the_lowest_state_of_Ca_here_eV": {"r²SCAN": 0.0, "PBEsol": 0.0, "RPBE": 0.0}}, {"defect": "Ca in place of Rh, with one Rh vacancy", "searched": {"PET-MAD": {"starts": 292, "forms": 252, "paths": 487}, "r²SCAN": {"forms": 35, "paths": 29, "further_tops_looked_at": 18}}, "forms": [{"form": "A", "Ca": {"height_A": -2.89, "neighbours_A": {"Rh": [2.67, 2.67, 2.68, 2.73, 2.81, 2.81, 2.9, 2.94, 3.01, 3.01, 3.12, 3.4, 3.42]}, "next_atom_beyond_those_A": 3.79, "Voronoi_volume_A3": 17.4, "from_the_nearest_Rh_site_A": 0.53, "Bader_charge_e": 1.26}, "emptiest_Rh_site_before_it_was_emptied": {"height_A": -1.18, "neighbours_A": {"Ti": [2.34], "Rh": [2.65, 2.65, 2.65, 2.66, 2.68, 2.69, 2.7, 2.71, 2.73]}, "next_atom_beyond_those_A": 3.4, "Voronoi_volume_A3": 14.0}, "nearest_atom_to_that_site_now_A": 2.13, "Ca_to_that_A": 2.13, "over_the_lowest_form_eV": {"r²SCAN": 0.0}}, {"form": "B", "Ca": {"height_A": -3.22, "neighbours_A": {"Rh": [2.7, 2.7, 2.7, 2.71, 2.81, 2.84, 2.93, 2.93, 2.99, 3.03, 3.1]}, "next_atom_beyond_those_A": 3.4, "Voronoi_volume_A3": 17.8, "from_the_nearest_Rh_site_A": 0.44, "Bader_charge_e": 1.26}, "emptiest_Rh_site_before_it_was_emptied": {"height_A": -3.35, "neighbours_A": {"Rh": [2.65, 2.65, 2.66, 2.68, 2.68, 2.68, 2.69, 2.7, 2.71, 2.71, 2.76, 2.79]}, "next_atom_beyond_those_A": 3.76, "Voronoi_volume_A3": 13.9}, "nearest_atom_to_that_site_now_A": 2.23, "Ca_to_that_A": 2.23, "over_the_lowest_form_eV": {"r²SCAN": 0.04}}, {"form": "C", "Ca": {"height_A": -3.2, "neighbours_A": {"Rh": [2.67, 2.68, 2.71, 2.72, 2.83, 2.85, 2.92, 2.93, 2.97, 3.02, 3.1, 3.3]}, "next_atom_beyond_those_A": 3.52, "Voronoi_volume_A3": 17.7, "from_the_nearest_Rh_site_A": 0.43, "Bader_charge_e": 1.26}, "emptiest_Rh_site_before_it_was_emptied": {"height_A": -3.34, "neighbours_A": {"Rh": [2.66, 2.67, 2.67, 2.68, 2.69, 2.69, 2.69, 2.7, 2.71, 2.72, 2.73, 2.74]}, "next_atom_beyond_those_A": 3.73, "Voronoi_volume_A3": 13.9}, "nearest_atom_to_that_site_now_A": 2.26, "Ca_to_that_A": 2.26, "over_the_lowest_form_eV": {"r²SCAN": 0.08}}, {"form": "D", "Ca": {"height_A": -3.26, "neighbours_A": {"Rh": [2.64, 2.69, 2.69, 2.7, 2.82, 2.85, 2.9, 2.92, 2.93, 2.96, 3.07, 3.28]}, "next_atom_beyond_those_A": 3.53, "Voronoi_volume_A3": 17.2, "from_the_nearest_Rh_site_A": 0.44, "Bader_charge_e": 1.25}, "emptiest_Rh_site_before_it_was_emptied": {"height_A": -3.35, "neighbours_A": {"Rh": [2.65, 2.65, 2.66, 2.68, 2.68, 2.68, 2.69, 2.7, 2.71, 2.71, 2.76, 2.79]}, "next_atom_beyond_those_A": 3.76, "Voronoi_volume_A3": 13.9}, "nearest_atom_to_that_site_now_A": 2.28, "Ca_to_that_A": 2.28, "over_the_lowest_form_eV": {"r²SCAN": 0.22}}, {"form": "E", "Ca": {"height_A": -3.29, "neighbours_A": {"Rh": [2.65, 2.69, 2.7, 2.71, 2.73, 2.76, 2.91, 2.92, 2.95, 2.96, 3.07, 3.37, 3.46]}, "next_atom_beyond_those_A": 3.82, "Voronoi_volume_A3": 17.1, "from_the_nearest_Rh_site_A": 0.37, "Bader_charge_e": 1.25}, "emptiest_Rh_site_before_it_was_emptied": {"height_A": -3.34, "neighbours_A": {"Rh": [2.66, 2.67, 2.67, 2.68, 2.69, 2.69, 2.69, 2.7, 2.71, 2.72, 2.73, 2.74]}, "next_atom_beyond_those_A": 3.73, "Voronoi_volume_A3": 13.9}, "nearest_atom_to_that_site_now_A": 2.36, "Ca_to_that_A": 2.36, "over_the_lowest_form_eV": {"r²SCAN": 0.35}}, {"form": "F", "Ca": {"height_A": -2.93, "neighbours_A": {"Rh": [2.61, 2.65, 2.69, 2.75, 2.77, 2.79, 2.95, 2.95, 2.97, 2.99, 3.11]}, "next_atom_beyond_those_A": 3.42, "Voronoi_volume_A3": 17.4, "from_the_nearest_Rh_site_A": 0.47, "Bader_charge_e": 1.25}, "emptiest_Rh_site_before_it_was_emptied": {"height_A": -1.05, "neighbours_A": {"Ti": [2.47, 2.77], "Rh": [2.62, 2.68, 2.69, 2.72, 2.72, 2.74, 2.74, 2.76, 2.79]}, "next_atom_beyond_those_A": 3.15, "Voronoi_volume_A3": 14.2}, "nearest_atom_to_that_site_now_A": 2.29, "Ca_to_that_A": 2.29, "over_the_lowest_form_eV": {"r²SCAN": 0.72}}, {"form": "G", "Ca": {"height_A": -3.22, "neighbours_A": {"Rh": [2.72, 2.73, 2.77, 2.77, 2.77, 2.78, 2.78, 2.79, 2.79, 2.81, 2.84, 2.85]}, "next_atom_beyond_those_A": 3.68, "Voronoi_volume_A3": 15.2, "from_the_nearest_Rh_site_A": 0.16, "Bader_charge_e": 1.22}, "emptiest_Rh_site_before_it_was_emptied": {"height_A": -1.06, "neighbours_A": {"Ti": [2.47, 2.78], "Rh": [2.62, 2.66, 2.68, 2.71, 2.72, 2.73, 2.74, 2.77, 2.8]}, "next_atom_beyond_those_A": 3.13, "Voronoi_volume_A3": 14.2}, "nearest_atom_to_that_site_now_A": 2.38, "Ca_to_that_A": 4.73, "over_the_lowest_form_eV": {"r²SCAN": 1.11}}], "lowest_form_over_the_lowest_state_of_Ca_here_eV": {"r²SCAN": 0.97, "PBEsol": 1.04, "RPBE": 0.89}, "main_hops": [{"hop": 1, "between_forms": ["D", "E"], "atoms_that_move_A": [["Ca", 1.93]], "Ca_at_the_top": {"height_A": -3.3, "neighbours_A": {"Rh": [2.54, 2.56, 2.58, 2.6, 2.86, 2.97, 3.02, 3.08]}, "next_atom_beyond_those_A": 3.44, "Voronoi_volume_A3": 18.4, "Bader_charge_e": 1.25}, "top_over_its_two_ends_eV": {"r²SCAN": [0.35, 0.22]}, "top_over_the_lowest_form_eV": {"r²SCAN": 0.57}}, {"hop": 2, "between_forms": ["one that isn't listed", "one that isn't listed"], "atoms_that_move_A": [["Rh", 2.54]], "Rh_at_the_top": {"height_A": -3.32, "neighbours_A": {"Rh": [2.48, 2.49, 2.5, 2.59]}, "next_atom_beyond_those_A": 2.9, "Voronoi_volume_A3": 17.6, "Bader_charge_e": -0.05}, "top_over_the_lowest_form_eV": {"r²SCAN": 1.81}}, {"hop": 3, "between_forms": ["one that isn't listed", "one that isn't listed"], "atoms_that_move_A": [["Rh", 2.64]], "Rh_at_the_top": {"height_A": -3.37, "neighbours_A": {"Rh": [2.44, 2.48, 2.48, 2.59, 2.81, 2.82, 2.88, 2.94], "Ca": [3.13]}, "next_atom_beyond_those_A": 3.54, "Voronoi_volume_A3": 17.1, "Bader_charge_e": -0.05}, "top_over_the_lowest_form_eV": {"r²SCAN": 1.86}}, {"hop": 4, "between_forms": ["one that isn't listed", "one that isn't listed"], "atoms_that_move_A": [["Rh", 2.56]], "Rh_at_the_top": {"height_A": -3.31, "neighbours_A": {"Rh": [2.46, 2.47, 2.52, 2.55]}, "next_atom_beyond_those_A": 2.85, "Voronoi_volume_A3": 17.5, "Bader_charge_e": -0.06}, "top_over_the_lowest_form_eV": {"r²SCAN": 1.86}}, {"hop": 5, "between_forms": ["G", "F"], "atoms_that_move_A": [["Rh", 2.63]], "Rh_at_the_top": {"height_A": -0.85, "neighbours_A": {"Ti": [2.4, 2.49], "Rh": [2.48, 2.53, 2.68]}, "next_atom_beyond_those_A": 3.02, "Voronoi_volume_A3": 17.0, "Bader_charge_e": -0.74}, "top_over_its_two_ends_eV": {"r²SCAN": [0.8, 1.2]}, "top_over_the_lowest_form_eV": {"r²SCAN": 1.92}}], "lowest_route_along_[-101]": {"hops_in_a_repeat": 47, "repeat_A": {"[-101]": 10.75, "[1-21]": 0.0}, "highest_hop": 5, "migration_barrier_eV": {"r²SCAN": 1.92, "PBEsol": 2.13, "RPBE": 1.77}}, "lowest_route_along_[1-21]": {"hops_in_a_repeat": 47, "repeat_A": {"[-101]": 5.37, "[1-21]": 9.31}, "highest_hop": 5, "migration_barrier_eV": {"r²SCAN": 1.92, "PBEsol": 2.13, "RPBE": 1.77}}}, {"defect": "Ca as an interstitial, or on a site beside an interstitial Rh atom", "not_calculated": "The learned potential put this defect's forms, and any routes that it found, over 1 eV above another's."}], "result": {"in the perfect crystal": {"carried_in_r²SCAN_by": "Ca in place of Rh, with one Rh vacancy", "activation_energy_eV": {"r²SCAN": 3.16, "PBEsol": 3.51, "RPBE": 2.91}}, "along [-101]": {"carried_in_r²SCAN_by": "Ca in place of Rh, with one Rh vacancy", "activation_energy_eV": {"r²SCAN": 2.89, "PBEsol": 3.17, "RPBE": 2.66}}, "along [1-21]": {"carried_in_r²SCAN_by": "Ca in place of Rh, with one Rh vacancy", "activation_energy_eV": {"r²SCAN": 2.89, "PBEsol": 3.17, "RPBE": 2.66}}, "segregation_energy_eV_negative_if_bound": {"r²SCAN": -0.35, "PBEsol": -0.35, "RPBE": -0.37}, "easiest_top_over_the_lowest_state_in_the_perfect_crystal_eV": {"r²SCAN": 2.54, "PBEsol": 2.82, "RPBE": 2.29}, "easiest_direction_less_the_perfect_crystal_eV": {"r²SCAN": -0.27, "PBEsol": -0.33, "RPBE": -0.24}, "agreement": "The methods agree on the sign. In r²SCAN, PBEsol and RPBE the activation energy is lower along the interface. They span 0.09 eV, or 27% of the largest.", "with_the_segregation_energy_counted": {"about": "That difference plus the segregation energy is the change in the activation energy of the flux of Ca, while it's dilute and in equilibrium with the perfect crystal. A strongly bound one soon fills its sites, and then gains less.", "easiest_direction_less_the_perfect_crystal_eV": {"r²SCAN": -0.62, "PBEsol": -0.69, "RPBE": -0.61}, "agreement": "The methods agree on the sign. In r²SCAN, PBEsol and RPBE that flux has a lower activation energy along the interface. They span 0.08 eV, or 12% of the largest."}, "log10_rates": {"about": "The common logarithm of (kT/h) exp(−E/kT), per second, with that activation energy as E. The prefactor is assumed, and entropies and correlation are left out, so it may be off by a few powers of ten.", "at_100_C": {"easiest direction": {"r²SCAN": -26.1, "PBEsol": -29.9, "RPBE": -23.0, "spread": 6.9}, "perfect crystal": {"r²SCAN": -29.8, "PBEsol": -34.5, "RPBE": -26.4, "spread": 8.1}}, "at_400_C": {"easiest direction": {"r²SCAN": -8.5, "PBEsol": -10.6, "RPBE": -6.8, "spread": 3.8}, "perfect crystal": {"r²SCAN": -10.5, "PBEsol": -13.1, "RPBE": -8.6, "spread": 4.5}}}}, "structures": {"of": "Ca in place of Rh, with one Rh vacancy, at the interface, relaxed in r²SCAN", "cell_A": [[10.7495, 0.0, 0.0], [-5.3747, 9.3093, 0.0], [5.3747, -3.1031, 22.6404]], "interface_at_z_A": 11.32, "symbols": "N N N N N N N N N N N N N Ti Ti Ti Ti Ti Ti Ti Ti Ti Ti Ti Ti Ti Rh Rh Rh Rh Rh Rh Rh Rh Rh Rh Rh Rh Rh Rh Rh Rh Ti Ti Ti Ti Ti Ti Ti Ti Ti Ti Ti Ti Ti N N N N N N N N N N N N N Ti Ti Ti Ti Ti Ti Ti Ti Ti Ti Ti Ti Ti N N N N N N N N N N N N N Ti Ti Ti Ti Ti Ti Ti Ti Ti Ti Ti Ti Ti Rh Rh Rh Rh Rh Rh Rh Rh Rh Rh Rh Rh Rh Rh Rh Rh Rh Rh Rh Rh Rh Rh Rh Rh Rh Rh Rh Rh Rh Rh Rh Rh Rh Rh Rh Rh Rh Rh Rh Rh Rh Rh Rh Rh Rh Rh Rh Rh Rh Rh Rh Rh Rh Rh Rh Rh Rh Rh Rh Rh Rh Rh Rh Rh Rh Rh Rh Rh Rh Rh Rh Rh Rh Rh Rh Rh Rh Rh Ca", "lowest_form_A": [[9.93, 3.37, 18.46], [12.0, 1.18, 18.49], [2.04, 4.05, 18.47], [14.06, -0.97, 18.46], [4.16, 1.89, 18.52], [4.92, 4.77, 18.52], [-0.01, 6.21, 18.44], [6.21, -0.24, 18.47], [7.03, 2.67, 18.52], [7.85, 5.52, 18.47], [8.24, -2.38, 18.46], [9.1, 0.5, 18.49], [11.13, -1.67, 18.49], [8.7, 2.19, 19.66], [10.74, 0.0, 19.64], [11.54, 2.84, 19.67], [12.8, -2.11, 19.67], [2.91, 0.68, 19.66], [3.64, 3.53, 19.66], [9.51, 5.06, 19.66], [4.99, -1.45, 19.66], [5.87, 1.4, 19.66], [6.59, 4.39, 19.66], [1.61, 5.72, 19.66], [7.88, -0.72, 19.67], [4.5, 6.45, 19.66], [-0.01, 6.21, 21.76], [3.95, -0.75, 21.79], [2.63, 1.65, 21.8], [1.39, 3.95, 21.79], [2.73, 6.26, 21.79], [6.63, -0.76, 21.79], [5.28, 1.58, 21.92], [4.09, 3.95, 21.92], [5.47, 6.21, 21.8], [9.43, -0.79, 21.76], [8.0, 1.46, 21.8], [6.73, 3.8, 21.92], [8.09, 6.13, 21.79], [12.08, -0.73, 21.76], [10.71, 1.54, 21.76], [9.42, 3.81, 21.79], [7.4, 7.13, 12.4], [9.48, 4.91, 12.4], [4.86, -1.42, 12.38], [0.87, 2.84, 12.45], [1.68, 5.76, 12.22], [7.8, -0.69, 12.38], [2.85, 0.72, 12.4], [3.75, 3.61, 12.45], [4.55, 6.46, 12.37], [10.73, -0.01, 12.42], [5.74, 1.45, 12.41], [6.6, 4.26, 12.42], [8.67, 2.1, 12.4], [-1.68, 6.64, 13.54], [0.42, 4.54, 13.52], [1.2, 7.39, 13.5], [2.5, 2.38, 13.63], [3.27, 5.27, 13.55], [9.47, -1.18, 13.55], [4.52, 0.24, 13.59], [5.37, 3.1, 13.64], [6.17, 5.95, 13.59], [12.38, -0.5, 13.57], [7.41, 0.96, 13.59], [8.25, 3.79, 13.6], [10.34, 1.66, 13.59], [7.83, 5.48, 14.78], [9.91, 3.33, 14.79], [-0.01, 6.19, 14.72], [11.99, 1.17, 14.81], [2.06, 4.07, 14.77], [2.86, 6.92, 14.74], [3.29, -0.97, 14.77], [4.13, 1.9, 14.8], [4.94, 4.78, 14.79], [11.14, -1.68, 14.79], [6.18, -0.24, 14.76], [7.02, 2.63, 14.79], [9.08, 0.48, 14.79], [9.5, 5.01, 16.01], [11.58, 2.86, 16.03], [1.64, 5.73, 16.0], [2.89, 0.7, 16.04], [3.71, 3.58, 16.05], [4.52, 6.45, 16.03], [4.95, -1.44, 16.01], [5.78, 1.42, 16.05], [6.6, 4.3, 16.05], [12.8, -2.16, 16.02], [7.84, -0.72, 16.02], [8.68, 2.15, 16.04], [10.74, -0.0, 16.03], [8.26, 3.83, 17.29], [10.34, 1.68, 17.27], [0.41, 4.54, 17.27], [12.39, -0.49, 17.27], [2.47, 2.38, 17.29], [3.29, 5.25, 17.28], [9.09, 6.68, 17.27], [4.55, 0.23, 17.29], [5.36, 3.11, 17.32], [6.18, 5.97, 17.28], [6.6, -1.9, 17.26], [7.44, 0.97, 17.29], [9.49, -1.19, 17.26], [-4.02, 8.59, 1.42], [-0.02, 1.56, 1.42], [-1.38, 3.89, 1.45], [-2.68, 6.27, 1.44], [-1.32, 8.59, 1.44], [2.68, 1.58, 1.41], [1.31, 3.87, 1.44], [0.01, 6.22, 1.48], [1.39, 8.53, 1.44], [5.4, 1.57, 1.41], [4.03, 3.88, 1.4], [2.71, 6.19, 1.44], [4.06, 8.54, 1.42], [8.07, 1.55, 1.41], [6.71, 3.91, 1.4], [5.39, 6.24, 1.41], [-2.67, 7.81, 3.62], [1.35, 0.81, 3.61], [-0.0, 3.13, 3.63], [-1.35, 5.46, 3.61], [0.02, 7.79, 3.62], [4.05, 0.82, 3.61], [2.69, 3.13, 3.62], [1.36, 5.44, 3.63], [2.71, 7.77, 3.62], [6.73, 0.8, 3.61], [5.39, 3.13, 3.61], [4.06, 5.45, 3.6], [5.4, 7.79, 3.62], [9.42, 0.8, 3.62], [8.06, 3.12, 3.62], [6.73, 5.46, 3.61], [-1.34, 7.03, 5.78], [2.7, 0.04, 5.8], [1.36, 2.38, 5.84], [0.01, 4.69, 5.8], [1.37, 7.0, 5.79], [5.41, 0.04, 5.8], [4.03, 2.36, 5.82], [2.7, 4.68, 5.8], [4.07, 7.01, 5.78], [8.1, 0.04, 5.8], [6.74, 2.36, 5.81], [5.38, 4.69, 5.8], [6.73, 7.02, 5.81], [10.78, 0.05, 5.81], [9.44, 2.37, 5.82], [8.07, 4.7, 5.8], [-0.02, 6.34, 7.9], [4.08, -0.71, 7.99], [2.75, 1.55, 8.0], [2.77, 6.32, 7.92], [6.78, -0.73, 7.98], [5.41, 1.59, 8.01], [4.11, 3.88, 7.99], [5.39, 6.22, 8.01], [9.46, -0.74, 8.01], [8.08, 1.6, 8.02], [6.72, 3.92, 8.01], [8.07, 6.27, 7.98], [12.13, -0.72, 8.01], [10.74, 1.57, 8.02], [9.33, 3.93, 7.99], [0.18, 7.69, 10.16], [4.16, 0.73, 10.28], [2.7, 2.98, 10.44], [3.94, 5.35, 10.24], [2.77, 7.66, 10.23], [6.82, 0.77, 10.27], [5.38, 3.11, 10.32], [6.74, 5.5, 10.28], [5.43, 7.76, 10.3], [9.41, 0.7, 10.31], [8.03, 3.2, 10.28], [-1.25, 5.5, 10.15], [-2.59, 7.83, 10.26], [1.32, 0.79, 10.28], [-0.18, 3.02, 10.42], [1.35, 4.11, 8.43]], "top_of_the_easiest_route_A": [[9.93, 3.37, 18.46], [12.0, 1.18, 18.49], [2.04, 4.05, 18.47], [14.06, -0.97, 18.46], [4.16, 1.89, 18.52], [4.92, 4.77, 18.52], [-0.01, 6.21, 18.44], [6.21, -0.24, 18.47], [7.03, 2.67, 18.52], [7.85, 5.52, 18.47], [8.24, -2.38, 18.46], [9.1, 0.5, 18.49], [11.13, -1.67, 18.49], [8.7, 2.19, 19.66], [10.74, 0.0, 19.64], [11.54, 2.84, 19.67], [12.8, -2.11, 19.67], [2.91, 0.68, 19.66], [3.64, 3.53, 19.66], [9.51, 5.06, 19.66], [4.99, -1.45, 19.66], [5.87, 1.4, 19.66], [6.59, 4.39, 19.66], [1.61, 5.72, 19.66], [7.88, -0.72, 19.67], [4.5, 6.45, 19.66], [-0.01, 6.21, 21.76], [3.95, -0.75, 21.79], [2.63, 1.65, 21.8], [1.39, 3.95, 21.79], [2.73, 6.26, 21.79], [6.63, -0.76, 21.79], [5.28, 1.58, 21.92], [4.09, 3.95, 21.92], [5.47, 6.21, 21.8], [9.43, -0.79, 21.76], [8.0, 1.46, 21.8], [6.73, 3.8, 21.92], [8.09, 6.13, 21.79], [12.08, -0.73, 21.76], [10.71, 1.54, 21.76], [9.42, 3.81, 21.79], [7.45, 7.11, 12.36], [9.57, 4.94, 12.42], [4.94, -1.45, 12.4], [0.93, 2.87, 12.37], [1.76, 5.77, 12.48], [7.87, -0.66, 12.41], [2.88, 0.7, 12.34], [3.76, 3.63, 12.4], [4.59, 6.47, 12.37], [10.77, 0.0, 12.41], [5.79, 1.49, 12.36], [6.64, 4.27, 12.42], [8.72, 2.13, 12.42], [-1.64, 6.65, 13.55], [0.48, 4.54, 13.59], [1.25, 7.44, 13.56], [2.52, 2.38, 13.6], [3.36, 5.27, 13.64], [9.51, -1.18, 13.57], [4.55, 0.25, 13.5], [5.38, 3.12, 13.61], [6.21, 5.96, 13.6], [12.4, -0.5, 13.55], [7.44, 0.99, 13.58], [8.3, 3.81, 13.59], [10.38, 1.69, 13.56], [7.87, 5.49, 14.77], [9.95, 3.34, 14.79], [0.01, 6.22, 14.78], [12.01, 1.19, 14.78], [2.09, 4.05, 14.8], [2.91, 6.95, 14.79], [3.31, -0.96, 14.76], [4.15, 1.9, 14.77], [4.97, 4.78, 14.8], [11.16, -1.68, 14.78], [6.2, -0.21, 14.76], [7.04, 2.64, 14.79], [9.11, 0.5, 14.79], [9.52, 5.02, 16.02], [11.6, 2.86, 16.03], [1.66, 5.74, 16.03], [2.91, 0.71, 16.02], [3.73, 3.58, 16.05], [4.55, 6.45, 16.04], [4.96, -1.42, 16.01], [5.79, 1.44, 16.04], [6.62, 4.3, 16.05], [12.82, -2.15, 16.02], [7.85, -0.69, 16.03], [8.69, 2.16, 16.04], [10.76, 0.01, 16.03], [8.27, 3.84, 17.29], [10.35, 1.68, 17.27], [0.42, 4.54, 17.28], [12.4, -0.49, 17.26], [2.48, 2.37, 17.28], [3.3, 5.25, 17.29], [9.09, 6.68, 17.27], [4.55, 0.23, 17.28], [5.37, 3.1, 17.31], [6.19, 5.98, 17.28], [6.61, -1.9, 17.27], [7.45, 0.97, 17.28], [9.5, -1.18, 17.27], [-4.07, 8.57, 1.42], [-0.06, 1.55, 1.42], [-1.42, 3.87, 1.44], [-2.71, 6.25, 1.44], [-1.36, 8.57, 1.44], [2.63, 1.56, 1.4], [1.27, 3.86, 1.44], [-0.03, 6.21, 1.48], [1.35, 8.51, 1.44], [5.36, 1.55, 1.41], [3.99, 3.86, 1.4], [2.68, 6.18, 1.44], [4.02, 8.52, 1.42], [8.03, 1.54, 1.4], [6.68, 3.9, 1.4], [5.35, 6.22, 1.41], [-2.74, 7.77, 3.61], [1.28, 0.78, 3.58], [-0.07, 3.1, 3.63], [-1.41, 5.44, 3.61], [-0.04, 7.77, 3.62], [3.98, 0.79, 3.6], [2.63, 3.1, 3.61], [1.3, 5.42, 3.63], [2.65, 7.75, 3.62], [6.66, 0.78, 3.61], [5.32, 3.1, 3.6], [4.0, 5.43, 3.59], [5.33, 7.76, 3.61], [9.34, 0.78, 3.61], [7.99, 3.1, 3.62], [6.67, 5.43, 3.6], [-1.41, 6.99, 5.78], [2.61, -0.01, 5.76], [1.27, 2.32, 5.8], [-0.06, 4.65, 5.81], [1.28, 6.96, 5.8], [5.32, 0.02, 5.79], [3.95, 2.32, 5.81], [2.63, 4.64, 5.8], [3.96, 6.97, 5.8], [8.0, 0.01, 5.8], [6.64, 2.33, 5.82], [5.31, 4.66, 5.78], [6.64, 6.99, 5.79], [10.68, 0.01, 5.8], [9.34, 2.34, 5.82], [8.0, 4.67, 5.78], [-0.12, 6.24, 7.94], [3.97, -0.77, 7.95], [2.64, 1.44, 7.95], [2.62, 6.22, 7.96], [6.66, -0.77, 7.97], [5.27, 1.54, 8.07], [4.07, 3.84, 7.98], [5.27, 6.19, 8.0], [9.31, -0.81, 8.02], [7.95, 1.57, 8.01], [6.65, 3.91, 7.98], [7.95, 6.24, 7.95], [12.0, -0.77, 8.0], [10.58, 1.5, 7.99], [9.25, 3.91, 8.0], [1.03, 5.48, 10.38], [-0.09, 7.84, 10.1], [3.17, 2.18, 10.47], [3.75, 5.27, 10.3], [2.58, 7.66, 10.27], [6.63, 0.75, 10.26], [5.41, 3.22, 10.26], [6.58, 5.56, 10.27], [5.26, 7.79, 10.29], [9.23, 0.75, 10.33], [7.92, 3.18, 10.3], [-1.53, 5.58, 10.16], [-2.71, 8.07, 10.28], [1.06, 0.82, 10.2], [-0.32, 3.1, 10.4], [1.38, 3.78, 8.34]]}, "run_times": ["search for forms and paths on the learned potential PET-MAD, 23 runs (107 to 187 atoms): 2 to 2,665 s each on 8 vCPUs (AMD EPYC, Intel Xeon).", "search for forms and paths on the learned potential PET-MAD, 2 runs (186 to 188 atoms): 4,546 to 15,986 s each on 16 vCPUs (AMD EPYC).", "force constants on the learned potential PET-MAD, from which DFT's optimiser starts, 24 runs (186 to 187 atoms): 52 to 363 s each on 8 vCPUs (AMD EPYC, Intel Xeon).", "r²SCAN relaxations of forms, paths and saddles in the DFT code, 30 runs (186 to 187 atoms): 13 to 103 s each on one H100.", "r²SCAN single point, with a search for lower electronic states, in the DFT code, 21 runs (107 to 187 atoms): 36 to 104 s each on one H100.", "PBEsol stresses of the perfect crystal, for its lattice, in the DFT code (1 atoms): 6 s on 16 vCPUs (AMD EPYC).", "PBEsol single point, with a search for lower electronic states, in the DFT code, 9 runs (107 to 187 atoms): 23 to 55 s each on one H100.", "RPBE stresses of the perfect crystal, for its lattice, in the DFT code (1 atoms): 5 s on 16 vCPUs (AMD EPYC).", "RPBE single point, with a search for lower electronic states, in the DFT code, 10 runs (107 to 187 atoms): 24 to 75 s each on one H100.", "r²SCAN single point, with a search for lower electronic states, in the DFT code (187 atoms): 116 s on one H200.", "PBEsol single point, with a search for lower electronic states, in the DFT code, 2 runs (108 to 187 atoms): 21 to 75 s each on one H200.", "r²SCAN relaxations of forms, paths and saddles in the DFT code, 5 runs (107 to 108 atoms): 353 to 595 s each on 8 vCPUs (AMD EPYC 9755).", "RPBE single point, with a search for lower electronic states, in the DFT code (108 atoms): 22 s on one H200."]}